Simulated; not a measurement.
{"formula": "Ba2Ca3Al5Si5", "space_group": "P-6m2", "property": "orbital make-up of the electronic states", "method": {"name": "r²SCAN, with Löwdin's projections of the states", "program": "our DFT code", "known_error": "In our tests on 61 crystals, our DFT code and VASP agreed within 0.05 eV on a centre and 1 point on a share nine times in ten, but another choice of orbitals often changes a share by 10 to 60% of itself, and typically moves a centre by 0.1 eV, or by 0.3 for an early metal's d and 0.7 for a metal's p."}, "notes": ["Our DFT code projects the states on free atoms' orbitals, made orthogonal by Löwdin's method, and our own script averages over energy, so counts and shares are approximate.", "A shell's centre is the mean energy of the middle 80% of its filled states, over all its element's atoms, and its marks are the means around their 10% and 90% points. Its count includes its share of the bonds, so a formally empty shell has one too.", "Energies are from the Fermi level, and states are counted down to −17 eV. A shell may have gaps between its marks, so its centre is a mean and needn't be a level. Weight in a distant band can pull a mark far out, and the centre too.", "Densities of states are of both spins, and are converged to about 5%, except beside narrow peaks and in dips. Those at the Fermi level are averaged over about 0.1 eV, so beside a steep edge they take in its tail.", "The rest of the states lies in shells that aren't named, such as most elements' outer s, or in no orbital, as between the atoms. Most metals' empty p shells aren't projected on, so their neighbours' counts and shares take in part of that weight.", "The empty d shells of Ba and Ca are projected on for the shares, and not for the counts.", "The d shells of Ba and Ca are wide enough to take in part of the neighbours' states, so their weight at the Fermi level can be too high.", "These states are calculated without spin–orbit coupling, which would split Ba 5p."], "values": {"filled_shells": {"Ba 5p": {"electrons_per_atom": 6.0, "centre_eV": -13.84, "lower_mark_eV": -14.1, "upper_mark_eV": -13.1}, "Al 3p": {"electrons_per_atom": 2.5, "centre_eV": -3.35, "lower_mark_eV": -8.6, "upper_mark_eV": -0.8}, "Si 3p": {"electrons_per_atom": 3.5, "centre_eV": -2.9, "lower_mark_eV": -5.9, "upper_mark_eV": -1.2}}, "states_at_the_fermi_level_per_eV_per_atom": 0.39, "mean_states_per_eV_per_atom_in_ranges_from_the_fermi_level": {"−1.5 to 0 eV": 0.3, "−0.3 to 0 eV": 0.33, "0 to 0.3 eV": 0.4, "0 to 1.5 eV": 0.41}, "shares_at_the_fermi_level_percent": {"Ba 5d": 28, "Ca 3d": 24, "Al 3p": 18, "Si 3p": 15, "the rest": 14}, "states_at_the_fermi_level_per_eV_per_atom_of_its_element": {"Ba 5d": 0.83, "Ca 3d": 0.47, "Al 3p": 0.22, "Si 3p": 0.18}}, "structure": {"cell": {"a": 4.24, "c": 23.44}, "sites": [["Ba", "2g", 0, 0, 0.2018], ["Ca", "1a", 0, 0, 0], ["Ca", "2g", 0, 0, 0.4069], ["Al", "1d", "1/3", "2/3", 0.5], ["Al", "2h", "1/3", "2/3", 0.317], ["Al", "2i", "2/3", "1/3", 0.0823], ["Si", "1f", "2/3", "1/3", 0.5], ["Si", "2h", "1/3", "2/3", 0.098], ["Si", "2i", "2/3", "1/3", 0.3101]], "relaxed_in": "r²SCAN", "starting_structure": "a calculated one, made by putting other elements into a structure from the Materials Project or the Crystallography Open Database and relaxing it with the learned potential PET-OMat"}, "ground_state": {"method": "r²SCAN", "program": "our DFT code", "energy_above_hull_meV_per_atom": 0, "magnetic_order": "none"}, "notes_on_the_results": {"notes": ["Within 1.5 eV of the Fermi level the density of states, per eV and atom and averaged over about 0.1 eV, is highest (0.61) at +1.45 eV. Within 1.5 eV of the Fermi level it is lowest (0.15) at −0.80 eV."]}, "run_times": {"this_property": ["Our DFT code, r²SCAN single point with density of states, 2 runs (15 atoms, 300 k-points, 972-point k-mesh for the density of states): 29 to 32 s each on 16 vCPUs (AMD EPYC).", "Of these, the runs added for the analysis of the shells (methods run: r²SCAN) used 8.5 vCPU-minutes.", "Of these, the runs added for the analysis of the Fermi level (methods run: r²SCAN) used 7.7 vCPU-minutes.", "A calculation may also rest on runs that weren't added for it."]}}